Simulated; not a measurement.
{"formula": "Li3SbS3", "space_group": "Pna2_1", "property": "relaxed structure and formation energy", "method": {"name": "r²SCAN", "program": "dft", "known_error": "On compounds other than oxides and halides in our tests, it missed measured formation enthalpies by 0.06 eV per atom and volumes by 1.6% on average. Its competing phases and elements may have used any of our builds. Put on one zero, their energies agreed within 0.13 meV per atom in nine of ten, but about one magnetic run in fifty ended in another state."}, "notes": ["A learned potential took the relaxation's first steps, and DFT finished it. No distortion of lower symmetry was looked for, except any that an order of spins or orbitals brings, so the crystal may be unstable against one.", "The values with spin–orbit coupling rest on a further run, with no atom moved. All the others leave it out.", "The hull is built from a list of measured and predicted phases of these elements, in the same method. Most of those were relaxed by a learned potential and then loosely by DFT, which in a few left the potential's cell as it was.", "A label such as Li1 counts that element's sites, in the structure's order.", "The formation energy is relative to bcc Li, rhombohedral Sb and orthorhombic S₈.", "The gap in r²SCAN is typically 20 to 30% too narrow, by our tests."], "values": {"formation_energy_eV_per_atom": -1.103, "energy_above_hull_meV_per_atom": 0, "cohesive_energy_eV_per_atom": 3.41, "band_gap_eV": 2.69, "gap_is_direct": false, "least_direct_gap_eV": 2.79, "density_g_per_cm3": 2.88, "volume_Å3_per_atom": 19.68, "magnetic_order": "none", "formation_energy_with_spin_orbit_eV_per_atom": -1.1, "band_gap_with_spin_orbit_eV": 2.66, "least_direct_gap_with_spin_orbit_eV": 2.76, "dimensions_of_bonding": 3, "is_polar": true, "nearest_neighbours_Å": {"Li–S": 2.43, "Sb–S": 2.44}, "neighbours": {"Li1": "5 S at 2.50 to 2.78 Å [LiS₅ square pyramid]", "Li2": "4 S (2 at 2.44, 1 at 2.45 and 1 at 2.50 Å) [LiS₄ tetrahedron, angles 100 to 127°]", "Li3": "4 S at 2.43 to 2.59 Å [LiS₄, with angles of 93 to 125°]", "Sb": "3 S (1 at 2.44, 1 at 2.45 and 1 at 2.46 Å) [SbS₃ trigonal pyramid]", "S1": "5 Li at 2.44 to 2.78 Å and 1 Sb at 2.46 Å", "S2 and S3": "1 Sb at 2.44 to 2.45 Å and 4 Li at 2.43 to 2.63 Å"}, "shortest_distances_of_other_pairs_Å": {"Li–Li": 2.93, "Li–Sb": 3.38}, "lowest_mixture_of_other_formulas": [{"formula": "LiSbS2", "space_group": "Pnma", "share_of_atoms": 0.571, "formation_energy_eV_per_atom": -0.787, "structure_is_from": "our own calculations"}, {"formula": "Li2S", "space_group": "Fm-3m", "share_of_atoms": 0.429, "formation_energy_eV_per_atom": -1.511, "structure_is_from": "the Materials Project"}], "energy_above_that_mixture_meV_per_atom": -5}, "structure": {"cell": {"a": 8.005, "b": 6.796, "c": 10.128}, "sites": [["Li", "4a", 0.06, 0.0436, 0], ["Li", "4a", 0.0888, 0.3458, 0.4585], ["Li", "4a", 0.2431, 0.3747, 0.1588], ["Sb", "4a", 0.2368, 0.3948, 0.7751], ["S", "4a", 0.0368, 0.1384, 0.2663], ["S", "4a", 0.1607, 0.696, 0.4583], ["S", "4a", 0.178, 0.7041, 0.0818]], "relaxed_in": "r²SCAN", "before_relaxation": {"source": "a calculated one from the Materials Project", "space_group": "Pna2_1", "cell": {"a": 7.962, "b": 6.787, "c": 10.105}, "sites": [["Li", "4a", 0.058, 0.0419, 0], ["Li", "4a", 0.089, 0.3454, 0.4568], ["Li", "4a", 0.2421, 0.374, 0.1593], ["Sb", "4a", 0.2348, 0.394, 0.7745], ["S", "4a", 0.0357, 0.1364, 0.2663], ["S", "4a", 0.162, 0.6951, 0.4584], ["S", "4a", 0.1781, 0.7026, 0.0812]]}}, "notes_on_the_results": {"notes": ["Through its 5 S, Li1 shares edges with 4 Li and 2 Sb, and corners with 9 Li (Li–S–Li 95 to 171°) and 1 Sb. Through its 4 S, Li2 shares edges with 2 Li, and corners with 9 Li (Li–S–Li 82 to 154°) and 4 Sb. Through its 4 S, Li3 shares edges with 2 Li, and corners with 10 Li (Li–S–Li 82 to 171°) and 4 Sb. Through its 3 S, Sb shares edges with 2 Li, and corners with 9 Li.", "Learned potentials relaxed some other structures of this formula and put them higher, and DFT didn't calculate them, so one may still be lower. The nearest are in space groups R3c and P2_1/c, and are estimated to lie about 20 and 25 meV per atom higher.", "The relaxed crystal is itself among the listed phases, one from the Materials Project, and the Materials Project or the COD lists a sample in its space group.", "No moments survive from a start with parallel spins.", "The band gap is indirect, from a point near k = (0, 0, 0.38) to a point near k = (0, 0.26, 0.29). At their nearest, the two edges' k-points lie 0.25 Å⁻¹ apart. The least direct gap lies at a point near k = (0, 0.19, 0.25). Here k is in the reciprocal axes of the conventional cell."]}, "run_times": {"relaxation_and_ground_state": ["r²SCAN single point, 2 runs (28 atoms): 20 s (18 k-points) and 42 s (24 k-points, spin-polarised) on 4 vCPUs (AMD EPYC).", "r²SCAN single point (28 atoms, 72 k-points): 15 s on 16 vCPUs (AMD EPYC).", "r²SCAN relaxation (28 atoms, 24 k-points, 6 steps): 17 s on 16 vCPUs (AMD EPYC).", "r²SCAN single point with band energies, 4 runs (28 atoms, 24 k-points): from 14 s (bands at 10 k-points) to 22 s (bands at 34 k-points) on 16 vCPUs (AMD EPYC), summing to 78 s.", "r²SCAN+SOC single point with band energies (28 atoms, 18 k-points, bands at 16 k-points): 35 s on 16 vCPUs (AMD EPYC).", "Together these used 43 vCPU-minutes."]}}